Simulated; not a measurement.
{"formula": "MgCuP", "space_group": "Pnma", "property": "point defect", "of": {"defect": "Pm on Cu's site"}, "method": {"name": "r²SCAN supercell at one k-point, searched from several starting structures in PBEsol, corrected for its size, and set against HSE06's band edges, with the 4f electrons of Pm held in the core, as many as Pm³⁺ has", "program": "VASP 6.6.1, with our DFT code for the band edges and the permittivity, and pydefect 0.10.1 for the correction", "known_error": "This sort of defect wasn't checked systematically, but donors' levels deeper than 0.1 eV were 0.4 eV from measured ones on average, and anion vacancies' 0.6 eV; any level at which the 4f shell of Pm gains or loses an electron is missing, and so is any charge that needs one; formation energies were 0.5 eV off for Schottky and Frenkel pairs, nearly all in halides, and a like calculation of neutral oxygen vacancies was 0.8 eV off."}, "notes": ["Charges from +2 to 0 were calculated, in a supercell of 48 atoms whose images lie 9.6 Å apart. There, at one mean-value k-point, away from Γ, VASP relaxed nine defect structures with PBEsol, and then, with r²SCAN, the best at each charge that the defect held. A relaxation stops, often at its first step in the second functional, once it is predicted to gain under 4 meV more in the first or 8 meV in the second, and that gain is counted. One that runs out of steps may have up to 50 meV left. The size correction (after Kumagai and Oba) uses a static permittivity of 20 to 23 by axis.", "Aligned by the mean electrostatic potential, HSE06's valence-band top lies 0.41 eV below r²SCAN's, and its conduction-band bottom 0.12 eV below r²SCAN's, whose gap is 0.21 eV with the supercell's settings. Unless it is said below, a deep level stays put while those edges move, so its depth changes by that edge's shift."], "caution": "Some of these results are doubtful; see the notes after them.", "structure": {"cell": {"a": 6.494, "b": 3.824, "c": 7.089}, "sites": [["Mg", "4c", 0.0311, 0.25, 0.1802], ["Cu", "4c", 0.1253, 0.25, 0.5615], ["P", "4c", 0.2537, 0.25, 0.8785]], "relaxed_in": "r²SCAN", "starting_structure": "a calculated one from the Materials Project"}, "values": {"host_band_gap_eV": 0.49, "stable_charges": [2, 1, 0], "further_charges_may_be_stable": true, "transition_levels": [{"charges": "+2/+1", "above_valence_band_eV": 0.3, "below_conduction_band_eV": 0.2}, {"charges": "+1/0", "above_valence_band_eV": 0.49, "below_conduction_band_eV": 0.0, "kind": "probably a shallow donor"}], "formation_energy_with_fermi_level_at_valence_band_top_eV": {"+2": 4.55, "+1": 4.85, "0": 5.34}, "formation_energy_with_fermi_level_in_mid_gap_eV": 5.04, "growth_for_these_energies": {"favours_the_defect": "most", "chemical_potentials_from_elements_at_0_K_eV": {"Pm": -3.19, "Cu": 0.0}, "in_equilibrium_with": ["elemental Cu", "solid Mg₃P₂ from the Materials Project", "solid PmCu₄P₂ from Alexandria"]}, "unpaired_electrons_outside_4f_shells": {"+2": 0, "+1": 1, "0": 0}}, "ground_state": {"method": "r²SCAN", "program": "our DFT code", "energy_above_hull_meV_per_atom": 0, "magnetic_order": "none"}, "notes_on_the_results": {"notes": ["At a charge of +1 and 0 the electron has a wide orbital made of the band's own states, so that electron's energy is counted from the conduction-band bottom, and moves with it from r²SCAN to HSE06.", "At a charge of +2, it has 4 P at 2.60 to 2.67 Å, 2 Cu at 2.95 Å and 6 Mg at 3.04 to 3.17 Å, where Cu had 4 P at 2.40 to 2.45 Å, 2 Cu at 2.66 Å and 6 Mg at 2.77 to 3.14 Å. At a charge of +1, with one unpaired electron, it has 4 P at 2.62 to 2.73 Å, 2 Cu at 2.92 to 2.95 Å and 6 Mg at 3.06 to 3.11 Å, where Cu had 4 P at 2.40 to 2.45 Å, 2 Cu at 2.66 Å and 6 Mg at 2.77 to 3.14 Å. At a charge of 0, it has 4 P at 2.61 to 2.80 Å, 2 Cu at 2.95 to 2.98 Å and 6 Mg at 3.04 to 3.11 Å, where Cu had 4 P at 2.40 to 2.45 Å, 2 Cu at 2.66 Å and 6 Mg at 2.77 to 3.14 Å, and lies 0.3 Å off the site.", "The following capture's numbers are only for information, and aren't settled, since a carrier has a wide orbital, which so small a cell confines. At a charge of +1 the defect can capture a hole from the valence-band top, which frees 0.30 eV. The atoms then move, by 1.6 amu^½ Å in mass-weighted distance, and give 0.08 eV to phonons, so the emission peaks at 0.22 eV. They relax too little within the cell for the phonons' energy to be told from noise, but by a classical estimate the band is 0.15 eV wide at half its height at 300 K. As it came, that energy is 29 meV, for a Huang–Rhys factor of 2.6, which is only for information. The two states' parabolas cross 0.16 eV up, which is the classical barrier to capture without light. Any error in HSE06's gap passes into these energies.", "The 4f electrons of Pm are held in the core, so any band edge, level or trapping that they would bring is left out. No run was made at a negative charge, since the search stops where PBEsol shows no level of the defect's own for more electrons, so such a state isn't ruled out. That near the valence-band top, and at so high a charge, (+2/+1) may not lie in the gap at all, given the error of the correction for the cell's size.", "The level (+1/0) is probably shallow, since nearly all of its depth is the correction for the cell's size. The charge +1 is stable by only 0.10 eV, which is within this method's error, so it may not be stable at all. Only the nearest neighbours are listed, so longer bonds may be left out.", "The remaining notes are on the crystal's structure and ground state.", "In r²SCAN, a gap as narrow as this crystal's is often half the real one, or less."]}, "run_times": {"this_property": ["Our DFT code, r²SCAN single point (12 atoms, 54 k-points): 8 s on 4 vCPUs (AMD EPYC).", "Our DFT code, HSE06 single point with band energies (12 atoms, 108 k-points, bands at 3 k-points): 89 s on 16 vCPUs (AMD EPYC).", "Our DFT code, r²SCAN single point with band energies (12 atoms, 108 k-points, bands at 4 k-points): 9 s on 4 vCPUs (AMD EPYC).", "Our DFT code, r²SCAN DFPT Γ-point phonons, permittivity and Born charges with their ground state (12 atoms, 128 k-points, 432-point k-mesh for the density and further k-points of its own for the field's response): 1.9 min on 16 vCPUs (AMD EPYC).", "pydefect, finite-size charge corrections, 7 runs: 2 to 3 s each on 4 vCPUs, summing to 18 s.", "Its runs, timed or not, include those on the perfect crystal, and any on an element, but not those behind its hull of competing phases."]}}